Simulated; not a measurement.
{"formula": "Y2SnF8", "space_group": "C2/m", "property": "large polarons", "method": {"name": "r²SCAN, by Fröhlich's model and Feynman's solution of it, from the band masses, the Born charges and the vibrations at Γ", "program": "dft", "known_error": "In our tests on six simple semiconductors and halides, the electrons' coupling lay within 20% of the value that follows from measurements in five (listed by Devreese, arXiv:cond-mat/0004497) and was half of it in CuCl (whose measured phonon we took from memory), and holes, edges of d or f bands and compounds of Pb, Bi or Po weren't tested."}, "notes": ["The values leave out spin–orbit coupling.", "The remaining notes are on the crystal's structure and ground state.", "The gap of a halide in r²SCAN is typically 25 to 35% too narrow, by our tests."], "structure": {"cell": {"a": 14.723, "b": 3.677, "c": 5.62, "beta": 109.8}, "sites": [["Y", "4i", 0.3193, 0, 0.3124], ["Sn", "2a", 0, 0, 0], ["F", "4i", 0.1026, 0, 0.4666], ["F", "4i", 0.1841, 0, 0.9604], ["F", "4i", 0.2867, 0, 0.6729], ["F", "4i", 0.4538, 0, 0.2114]], "relaxed_in": "r²SCAN", "starting_structure": "a calculated one from the Alexandria database"}, "values": {"electron_frohlich_coupling": null, "electron_polaron_binding_meV": null, "electron_polaron_mass_m_e": null, "hole_frohlich_coupling": null, "hole_polaron_binding_meV": null, "hole_polaron_mass_m_e": null, "mean_longitudinal_polar_phonon_meV": null}, "ground_state": {"method": "r²SCAN", "program": "dft", "energy_above_hull_meV_per_atom": 60, "magnetic_order": "none"}, "notes_on_the_results": {"notes": ["A vibration at Γ is too near zero to tell whether the crystal would distort. It lies at 15i cm⁻¹, and its kinetic energy is 72% Sn, 17% F and 11% Y. The model can't be solved with that vibration. ε∞, which doesn't depend on the vibrations, is 2.93."]}, "run_times": {"this_property": ["r²SCAN DFPT Γ-point phonons, permittivity and Born charges with their ground state (11 atoms, 64 k-points, further k-points of its own for the field's response): 29 s on 16 vCPUs (Intel Xeon).", "r²SCAN single point with band energies (11 atoms, 64 k-points, bands at 105 k-points): 14 s on 4 vCPUs (Intel Xeon).", "r²SCAN single point with band energies (11 atoms, 64 k-points, bands at 189 k-points): 9 s on 16 vCPUs (Intel Xeon).", "Together these used 11 vCPU-minutes."]}}